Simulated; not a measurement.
{"formula": "KIF6", "space_group": "R-3", "property": "refractive index and optical absorption", "method": {"name": "r²SCAN by independent particles, moved to HSE06's gap, without excitons, local fields, phonons or spin–orbit coupling", "program": "dft", "known_error": "In our tests on 54 crystals with direct gaps over 1.2 eV, it missed the refractive index measured below the gap by 3% on average, while Abbe numbers were about a quarter too high, and absorption near the edge was often only half the measured."}, "notes": ["The onsets rest on HSE06's gap, which is too narrow in such halides, and leave out excitons, which lower a real edge and so take back part of that error. In our tests on five, that gap lay from 1.5 eV under the measured edge of absorption to 0.3 above it.", "Coordinates of k are in the reciprocal axes of the conventional cell.", "The remaining notes are on the crystal's structure and ground state.", "The gap of a halide in r²SCAN is typically 25 to 35% too narrow, by our tests.", "With spin–orbit coupling a gap in r²SCAN is usually too narrow, so it needn't be nearer the real one than the gap without."], "caution": "Some of these results are doubtful; see the notes after them.", "values": {"refractive_index_at_long_wavelengths": 1.68, "electronic_permittivity": 2.81, "refractive_index_at_589_nm": 1.72, "refractive_index_at_589_nm_by_polarisation": {"across c": 1.71, "along c": 1.73}, "birefringence_at_long_wavelengths": 0.024, "birefringence_at_589_nm": 0.019, "abbe_number": 25, "onset_of_direct_absorption_at_1_per_μm_eV": 5.19, "onset_above_band_gap_eV": 0.09, "onset_of_direct_absorption_at_10_per_μm_eV": 5.19, "direct_absorption_at_589_nm_per_μm": 0, "efficiency_of_an_ideal_solar_cell_0.5_μm_thick_by_direct_absorption_percent": 0.0}, "structure": {"cell": {"a": 7.551, "c": 7.584}, "sites": [["K", "3a", 0, 0, 0], ["I", "3b", 0, 0, 0.5], ["F", "18f", 0.0602, 0.2336, 0.6602]], "relaxed_in": "r²SCAN", "starting_structure": "a calculated one from the Open Quantum Materials Database"}, "ground_state": {"method": "r²SCAN", "program": "dft", "energy_above_hull_meV_per_atom": 29, "magnetic_order": "none"}, "notes_on_the_results": {"notes": ["Every transition is moved up by 0.89 eV, which makes the least direct gap 5.19 eV, as in HSE06. The band gap in HSE06 is 5.10 eV, and without phonons nothing is absorbed between the two.", "The transition across r²SCAN's least direct gap, at a point near k = (0.27, 0.06, 0.71), is allowed: its Kane energy 2|p|²/m is 1.02 eV, as a mean over polarisations (1.5 across c and 0.06 along c).", "Up to 12 eV, the mean ε₂, smoothed by 0.1 eV, has 5 peaks, of which the lowest in energy and the most prominent are 6.6 at 5.5 eV, 4.3 at 6.1 eV, 2.1 at 7.8 eV and 6.0 at 9.4 eV.", "Spin–orbit coupling, which is left out, narrows the least direct gap by 0.46 eV, and may move the onsets by as much.", "The remaining notes are on the crystal's structure and ground state.", "Another structure of this formula, one built by analogy with a form of KAuF₆, in space group P1, lies 25 meV per atom below the crystal."]}, "run_times": {"this_property": ["HSE06 single point with band energies (8 atoms, 54 k-points, bands at 4 k-points): 11 s on 16 vCPUs (Intel Xeon).", "r²SCAN single point with independent-particle optics (8 atoms, 162 k-points, 61 bands, k·p interpolation between the k-points): 27 s on 4 vCPUs (Intel Xeon).", "r²SCAN single point with independent-particle optics (8 atoms, 162 k-points, 1 k-point for the optics, 16 empty bands): 10 s on 4 vCPUs (Intel Xeon).", "Together these used 5.4 vCPU-minutes."]}}